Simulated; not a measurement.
{"formula": "Pb2CdPuO6", "space_group": "C2/m", "property": "relaxed structure and formation energy", "method": {"name": "r²SCAN+U (U = 1 eV on Pu)", "program": "dft", "known_error": "On 18 oxides and halides of Np and Pu in our tests, each left out of the fit of its elements' energies, it missed measured formation enthalpies by 0.04 eV per atom on average, but, partly against estimated enthalpies, it put some halides 0.05 to 0.27 too low."}, "notes": ["A learned potential took the relaxation's first steps, and DFT finished it. No distortion of lower symmetry was looked for, except any that an order of spins or orbitals brings, so the crystal may be unstable against one.", "The values with spin–orbit coupling rest on a further run, with no atom moved and the spins started along c. All the others leave it out. Without spin–orbit coupling, the formation energy of a compound of Pb or Bi is probably too low.", "The hull is built from a list of measured and predicted phases of these elements, in the same method. Most of those were relaxed by a learned potential and then loosely by DFT, which in a few left the potential's cell as it was.", "The energies of the metals with a U, and of O₂, F₂ and Cl₂, each have a shift that is fitted to measured formation enthalpies.", "The density takes Pu's mass number as 244.", "A label such as O1 counts that element's sites, in the structure's order.", "The formation energy is relative to fcc Pb, hcp Cd, Pu's fitted energy and O₂'s fitted energy.", "Our list of phases has no other structure of this formula, so none was compared.", "The moments on plutonium are the spins alone, without the orbital moment, which opposes the spin and is usually as large or larger. The real moments on plutonium, and their order, may be quite different, or they may vanish.", "Plutonium has no stable isotope, so this crystal is radioactive.", "Its gap is called direct or indirect in the zone of the magnetic cell, which is twice as large as the crystal's primitive cell and folds its bands.", "The formation energy isn't corrected for spin–orbit coupling.", "In our tests on NpO₂ and PuO₂, the gap in r²SCAN+U was 0.9 to 1.4 eV too narrow (against the measured gaps in McCleskey et al., J. Appl. Phys. 113, 013515, 2013).", "r²SCAN+U can choose the wrong magnetic order, or give one to a crystal that really has none."], "caution": "Some of these results are doubtful; see the notes after them.", "values": {"formation_energy_eV_per_atom": -1.859, "energy_above_hull_meV_per_atom": 104, "band_gap_eV": 1.53, "gap_is_direct": false, "least_direct_gap_eV": 1.63, "density_g_per_cm3": 9.25, "volume_Å3_per_atom": 15.56, "magnetic_order": "antiferromagnetic", "kind_of_order_is_decided_in_this_method": true, "net_moment_μB_per_formula_unit": 0.0, "band_gap_with_spin_orbit_eV": 1.51, "dimensions_of_bonding": 3, "is_polar": false, "nearest_neighbours_Å": {"Pu–O": 1.87, "Cd–O": 2.26, "Pb–O": 2.41}, "neighbours": {"Pb": "5 O (2 at 2.41, 2 at 2.45 and 1 at 2.95 Å) [2 more O at 3.11 Å]", "Cd": "6 O (4 at 2.26 and 2 at 2.48 Å) [CdO₆ octahedron, angles 81 to 99°]", "Pu": "6 O (2 at 1.87 and 4 at 2.20 Å, the nearest two 180° apart) [PuO₆ octahedron, uneven bonds, angles 85 to 95°]", "O1": "1 Pu at 1.87 Å, 1 Cd at 2.48 Å and 1 Pb at 2.95 Å", "O2": "1 Pu at 2.20 Å, 1 Cd at 2.26 Å and 2 Pb at 2.41 and 2.45 Å"}, "shortest_distances_of_other_pairs_Å": {"Pb–Cd": 3.48, "Pb–Pu": 3.48, "Pb–Pb": 3.82}, "lowest_mixture_of_other_formulas": [{"formula": "Pb3O4", "space_group": "P4_2/mbc", "share_of_atoms": 0.35, "formation_energy_eV_per_atom": -1.251, "structure_is_from": "the Materials Project"}, {"formula": "PbCd2O4", "space_group": "Pbam", "share_of_atoms": 0.35, "formation_energy_eV_per_atom": -1.26, "structure_is_from": "the Materials Project"}, {"formula": "PuO2", "space_group": "Fm-3m", "share_of_atoms": 0.3, "formation_energy_eV_per_atom": -3.613, "structure_is_from": "the Materials Project"}], "energy_above_that_mixture_meV_per_atom": 104}, "structure": {"cell": {"a": 10.529, "b": 5.915, "c": 6.249, "beta": 126.89}, "sites": [["Pb", "4i", 0.2526, 0, 0.6961], ["Cd", "2a", 0, 0, 0], ["Pu", "2d", 0, 0.5, 0.5], ["O", "4i", 0.2873, 0, 0.2014], ["O", "8j", 0.071, 0.2494, 0.3292]], "relaxed_in": "r²SCAN+U (U = 1 eV on Pu)", "before_relaxation": {"source": "a calculated one from the Alexandria database", "space_group": "C2/m", "cell": {"a": 10.589, "b": 5.981, "c": 6.222, "beta": 125.56}, "sites": [["Pb", "4i", 0.251, 0, 0.6989], ["Cd", "2a", 0, 0, 0], ["Pu", "2d", 0, 0.5, 0.5], ["O", "4i", 0.2886, 0, 0.1933], ["O", "8j", 0.0698, 0.2515, 0.3301]]}}, "notes_on_the_results": {"notes": ["Through its 5 O, Pb shares edges with 2 Pb, 1 Cd and 1 Pu, and corners with 3 Cd and 3 Pu. Through its 6 O, Cd shares edges with 2 Pb, and corners with 6 Pb and 6 Pu. Through its 6 O, Pu shares edges with 2 Pb, and corners with 6 Pb and 6 Cd.", "Occupations of the f shells' natural orbitals, out of 1 for each spin, with U = 1 eV on Pu: Pu, majority 0.99 × 2, 0.60, 0.33, 0.32, 0.20, 0.19 and minority 0.44, 0.23 × 2, 0.15, 0.14, 0.06, 0.01. These 5f orbitals are found without spin–orbit coupling, which would mix them, so the real states are combinations of them.", "The electrons with a U may settle in several states, and this is the lowest that a search found in this cell."]}, "run_times": {"relaxation_and_ground_state": ["The learned potential PET-OMat, first guess at the structure, which DFT may not use (10 atoms): 8 s on 4 vCPUs (Intel Xeon).", "r²SCAN+U single point, 11 runs: from 11 s (10 atoms, 48 k-points, light settings) to 77 s (10 atoms, 4×4×4 k-mesh, spin-polarised) on 4 vCPUs (Intel Xeon), summing to 8.6 min.", "r²SCAN+U single point, 6 runs (spin-polarised): from 17 s (20 atoms, 24 k-points, light settings) to 3.5 min (20 atoms, 144 k-points) on 16 vCPUs (Intel Xeon), summing to 6.2 min.", "r²SCAN+U search for the lowest filling of the orbitals, 2 runs (spin-polarised, light settings): 47 s (10 atoms, 16 k-points) and 52 s (20 atoms, 12 k-points) on 4 vCPUs (Intel Xeon).", "r²SCAN+U relaxation (10 atoms, 4×4×4 k-mesh, spin-polarised, 9 steps): 80 s on 16 vCPUs (Intel Xeon).", "r²SCAN+U single point with band energies, 3 runs (20 atoms, spin-polarised): from 34 s (24 k-points, bands at 12 k-points) to 7.5 min (144 k-points, bands at 144 k-points) on 16 vCPUs (Intel Xeon), summing to 11 min.", "r²SCAN+U+SOC single point with band energies (20 atoms, 24 k-points, bands at 12 k-points): 4.0 min on 16 vCPUs (Intel Xeon).", "Together these used 6.7 vCPU-hours."]}}